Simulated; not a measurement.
{"series": "AlN with n anion vacancies and n cation vacancies, in a cell of 48 formula units, stress-free", "what_changes": "the number n", "about": "These values are gathered from the members' own records, and the series may have further members that aren't given here. A pair of members is compared in the methods that have both. The methods disagree on it if two put it in opposite orders, each by more than any stated margin, and it's otherwise too close to tell if one is within that margin. Signs are counted likewise. A percentage is null where the mean size is within the margin. Agreement between methods doesn't show that they're right.", "quantities": [{"quantity": "the rock salt phase's energy over the wurtzite phase's, in meV per formula unit", "methods_and_checks": ["DFT, from structures that the learned potential PET-MAD proposed. Each semilocal functional has its own relaxations, and any other method is a single point on those of r²SCAN+rVV10. Rock salt's cations are always quasi-random. The nearest checks against measurements follow, for r²SCAN+rVV10. The dopant's share past which rock salt is lower than wurtzite, against where it first appears in films: 33% off on 4 values (mark 25%). This missed our marks. It's 49% against 35 to 40% in AlScN, 37% against 58% in ZnMgO, and 19% against 30% in AlCrN."], "members": [{"member": "n = 0 (Al48N48)", "r²SCAN+rVV10": 300.9, "r²SCAN": 342.2, "PBEsol": 208.7, "LDA": 194.0, "HSE06": 290.4, "RPA@r²SCAN": 313.4}, {"member": "n = 1 (Al47N47)", "r²SCAN+rVV10": 242.1, "r²SCAN": 282.8, "PBEsol": 156.7, "LDA": 141.3, "HSE06": 235.7}, {"member": "n = 2 (Al46N46)", "r²SCAN+rVV10": 237.4, "r²SCAN": 277.1, "PBEsol": 157.2, "LDA": 142.5, "HSE06": 236.5}], "agreement": {"margin": 2.0, "all methods": {"on_each_member's_sign": {"agree": 3, "disagree": 0}, "on_each_pair's_order": {"agree": 2, "disagree": 0, "too_close_to_tell": 1}}, "r²SCAN against r²SCAN+rVV10": {"on_each_member's_sign": {"agree": 3, "disagree": 0}, "on_each_pair's_order": {"agree": 3, "disagree": 0}, "mean_difference": 40.6, "mean_absolute_difference_as_percent_of_the_mean_size": 15.6, "mean_absolute_difference_in_changes_between_members_as_percent_of_their_mean_size": 2.5}, "PBEsol against r²SCAN+rVV10": {"on_each_member's_sign": {"agree": 3, "disagree": 0}, "on_each_pair's_order": {"agree": 2, "disagree": 0, "too_close_to_tell": 1}, "mean_difference": -85.9, "mean_absolute_difference_as_percent_of_the_mean_size": 33.0, "mean_absolute_difference_in_changes_between_members_as_percent_of_their_mean_size": 18.9}, "LDA against r²SCAN+rVV10": {"on_each_member's_sign": {"agree": 3, "disagree": 0}, "on_each_pair's_order": {"agree": 2, "disagree": 0, "too_close_to_tell": 1}, "mean_difference": -101.0, "mean_absolute_difference_as_percent_of_the_mean_size": 38.8, "mean_absolute_difference_in_changes_between_members_as_percent_of_their_mean_size": 18.9}, "HSE06 against r²SCAN+rVV10": {"on_each_member's_sign": {"agree": 3, "disagree": 0}, "on_each_pair's_order": {"agree": 2, "disagree": 0, "too_close_to_tell": 1}, "mean_difference": -5.93, "mean_absolute_difference_as_percent_of_the_mean_size": 2.3, "mean_absolute_difference_in_changes_between_members_as_percent_of_their_mean_size": 15.1}}}, {"quantity": "the wurtzite phase's gap, in eV", "methods_and_checks": ["DFT, from structures that the learned potential PET-MAD proposed. Each semilocal functional has its own relaxations, and any other method is a single point on those of r²SCAN+rVV10. The gap counts a defect's level. The nearest checks against measurements follow. The HSE06 gap, against AlScN, AlBN, AlYN and ZnMgO films: 12% off on 13 values (mark 10%); the changes are 39% off; 7 of 8 go the right way. This missed our marks."], "members": [{"member": "n = 0 (Al48N48)", "r²SCAN+rVV10": 4.89, "r²SCAN": 4.9, "PBEsol": 4.11, "LDA": 4.42, "HSE06": 5.63, "G₀W₀@r²SCAN": 6.42}, {"member": "n = 1 (Al47N47)", "r²SCAN+rVV10": 1.47, "r²SCAN": 1.58, "PBEsol": 1.2, "LDA": 1.19, "HSE06": 2.27}, {"member": "n = 2 (Al46N46)", "r²SCAN+rVV10": 1.9, "r²SCAN": 2.02, "PBEsol": 1.65, "LDA": 1.64, "HSE06": 2.74}], "agreement": {"margin": 0.03, "all methods": {"on_each_member's_sign": {"agree": 3, "disagree": 0}, "on_each_pair's_order": {"agree": 3, "disagree": 0}}, "r²SCAN against r²SCAN+rVV10": {"on_each_member's_sign": {"agree": 3, "disagree": 0}, "on_each_pair's_order": {"agree": 3, "disagree": 0}, "mean_difference": 0.08, "mean_absolute_difference_as_percent_of_the_mean_size": 2.9, "mean_absolute_difference_in_changes_between_members_as_percent_of_their_mean_size": 3.2}, "PBEsol against r²SCAN+rVV10": {"on_each_member's_sign": {"agree": 3, "disagree": 0}, "on_each_pair's_order": {"agree": 3, "disagree": 0}, "mean_difference": -0.433, "mean_absolute_difference_as_percent_of_the_mean_size": 15.7, "mean_absolute_difference_in_changes_between_members_as_percent_of_their_mean_size": 15.5}, "LDA against r²SCAN+rVV10": {"on_each_member's_sign": {"agree": 3, "disagree": 0}, "on_each_pair's_order": {"agree": 3, "disagree": 0}, "mean_difference": -0.337, "mean_absolute_difference_as_percent_of_the_mean_size": 12.2, "mean_absolute_difference_in_changes_between_members_as_percent_of_their_mean_size": 6.1}, "HSE06 against r²SCAN+rVV10": {"on_each_member's_sign": {"agree": 3, "disagree": 0}, "on_each_pair's_order": {"agree": 3, "disagree": 0}, "mean_difference": 0.793, "mean_absolute_difference_as_percent_of_the_mean_size": 28.8, "mean_absolute_difference_in_changes_between_members_as_percent_of_their_mean_size": 2.9}}}, {"quantity": "the barrier to uniform reversal by the layered hexagonal structure, in meV per formula unit", "methods_and_checks": ["DFT, from structures that the learned potential PET-MAD proposed. Each semilocal functional has its own relaxations, and any other method is a single point on those of r²SCAN+rVV10. A barrier is its top over the starting state, so it leaves out the larger climb from any lower structure on the way. Barriers have no measured values. The nearest checks against measurements follow, for r²SCAN+rVV10. The steepest slope of a uniform reversal's energy against its polarisation, in stress-free cells, against alloy films' coercive fields: 4.0 times as large on 9 values (mark 50%). This missed our marks. In clamped AlScN it's 6 times. Films switch by nuclei and moving walls. That slope's relative changes, against those of coercive fields: the changes are 39% off; 12 of 14 go the right way. This met our marks."], "members": [{"member": "n = 0 (Al48N48)", "r²SCAN+rVV10": 226.2, "r²SCAN": 234.8, "PBEsol": 194.5, "LDA": 194.1, "HSE06": 223.6, "RPA@r²SCAN": 243.0}, {"member": "n = 1 (Al47N47)", "r²SCAN+rVV10": 172.6, "r²SCAN": 181.5, "PBEsol": 145.7, "LDA": 144.1, "HSE06": 172.0}, {"member": "n = 2 (Al46N46)", "r²SCAN+rVV10": 140.4, "r²SCAN": 150.0, "PBEsol": 117.4, "LDA": 114.8, "HSE06": 142.3}], "agreement": {"margin": 2.0, "all methods": {"on_each_member's_sign": {"agree": 3, "disagree": 0}, "on_each_pair's_order": {"agree": 3, "disagree": 0}}, "r²SCAN against r²SCAN+rVV10": {"on_each_member's_sign": {"agree": 3, "disagree": 0}, "on_each_pair's_order": {"agree": 3, "disagree": 0}, "mean_difference": 9.03, "mean_absolute_difference_as_percent_of_the_mean_size": 5.0, "mean_absolute_difference_in_changes_between_members_as_percent_of_their_mean_size": 1.2}, "PBEsol against r²SCAN+rVV10": {"on_each_member's_sign": {"agree": 3, "disagree": 0}, "on_each_pair's_order": {"agree": 3, "disagree": 0}, "mean_difference": -27.2, "mean_absolute_difference_as_percent_of_the_mean_size": 15.1, "mean_absolute_difference_in_changes_between_members_as_percent_of_their_mean_size": 10.1}, "LDA against r²SCAN+rVV10": {"on_each_member's_sign": {"agree": 3, "disagree": 0}, "on_each_pair's_order": {"agree": 3, "disagree": 0}, "mean_difference": -28.7, "mean_absolute_difference_as_percent_of_the_mean_size": 16.0, "mean_absolute_difference_in_changes_between_members_as_percent_of_their_mean_size": 7.6}, "HSE06 against r²SCAN+rVV10": {"on_each_member's_sign": {"agree": 3, "disagree": 0}, "on_each_pair's_order": {"agree": 3, "disagree": 0}, "mean_difference": -0.433, "mean_absolute_difference_as_percent_of_the_mean_size": 0.9, "mean_absolute_difference_in_changes_between_members_as_percent_of_their_mean_size": 5.2}}}, {"quantity": "the barrier on the lowest free path found, in meV per formula unit", "methods_and_checks": ["DFT, from structures that the learned potential PET-MAD proposed. Each semilocal functional has its own relaxations, and any other method is a single point on those of r²SCAN+rVV10. A barrier is its top over the starting state, so it leaves out the larger climb from any lower structure on the way. On a free path the rows of atoms needn't reverse in step, so its barrier depends on the cell's size. The main method is r²SCAN+rVV10. The other methods have only the saddle that is highest in the main one. Barriers have no measured values. The nearest checks against measurements follow, for r²SCAN+rVV10. The steepest slope of a uniform reversal's energy against its polarisation, in stress-free cells, against alloy films' coercive fields: 4.0 times as large on 9 values (mark 50%). This missed our marks. In clamped AlScN it's 6 times. Films switch by nuclei and moving walls. That slope's relative changes, against those of coercive fields: the changes are 39% off; 12 of 14 go the right way. This met our marks."], "members": [{"member": "n = 0 (Al48N48)", "r²SCAN+rVV10": 95.0, "r²SCAN": 91.4, "PBEsol": 92.5, "LDA": 96.0, "HSE06": 92.0}, {"member": "n = 1 (Al47N47)", "r²SCAN+rVV10": 75.5, "r²SCAN": 72.1, "PBEsol": 74.0, "LDA": 77.0, "HSE06": 72.5}, {"member": "n = 2 (Al46N46)", "r²SCAN+rVV10": 53.3, "r²SCAN": 50.1, "PBEsol": 52.0, "LDA": 54.5, "HSE06": 49.5}], "agreement": {"margin": 2.0, "all methods": {"on_each_member's_sign": {"agree": 3, "disagree": 0}, "on_each_pair's_order": {"agree": 3, "disagree": 0}}, "r²SCAN against r²SCAN+rVV10": {"on_each_member's_sign": {"agree": 3, "disagree": 0}, "on_each_pair's_order": {"agree": 3, "disagree": 0}, "mean_difference": -3.4, "mean_absolute_difference_as_percent_of_the_mean_size": 4.6, "mean_absolute_difference_in_changes_between_members_as_percent_of_their_mean_size": 1.0}, "PBEsol against r²SCAN+rVV10": {"on_each_member's_sign": {"agree": 3, "disagree": 0}, "on_each_pair's_order": {"agree": 3, "disagree": 0}, "mean_difference": -1.77, "mean_absolute_difference_as_percent_of_the_mean_size": 2.4, "mean_absolute_difference_in_changes_between_members_as_percent_of_their_mean_size": 2.9}, "LDA against r²SCAN+rVV10": {"on_each_member's_sign": {"agree": 3, "disagree": 0}, "on_each_pair's_order": {"agree": 3, "disagree": 0}, "mean_difference": 1.23, "mean_absolute_difference_as_percent_of_the_mean_size": 1.7, "mean_absolute_difference_in_changes_between_members_as_percent_of_their_mean_size": 1.2}, "HSE06 against r²SCAN+rVV10": {"on_each_member's_sign": {"agree": 3, "disagree": 0}, "on_each_pair's_order": {"agree": 3, "disagree": 0}, "mean_difference": -3.27, "mean_absolute_difference_as_percent_of_the_mean_size": 4.4, "mean_absolute_difference_in_changes_between_members_as_percent_of_their_mean_size": 1.9}}}, {"quantity": "the polarisation that reverses by the layered hexagonal structure, in μC/cm²", "methods_and_checks": ["DFT, from structures that the learned potential PET-MAD proposed. Each semilocal functional has its own relaxations, and any other method is a single point on those of r²SCAN+rVV10. The nearest checks against measurements follow, for r²SCAN+rVV10. The polarisation, against the remanent one of AlScN, AlBN, AlYN, AlGdN, GaScN and ZnMgO films: 7% off on 15 values (mark 10%); the changes are 37% off; 6 of 6 go the right way. This met our marks."], "members": [{"member": "n = 0 (Al48N48)", "r²SCAN+rVV10": 135.0, "r²SCAN": 134.7, "PBEsol": 133.8, "LDA": 136.0}, {"member": "n = 1 (Al47N47)", "r²SCAN+rVV10": 126.7, "r²SCAN": 126.5, "PBEsol": 125.5, "LDA": 127.4}, {"member": "n = 2 (Al46N46)", "r²SCAN+rVV10": 116.1, "r²SCAN": 115.9, "PBEsol": 114.8, "LDA": 116.6}], "agreement": {"margin": 0.3, "all methods": {"on_each_member's_sign": {"agree": 3, "disagree": 0}, "on_each_pair's_order": {"agree": 3, "disagree": 0}}, "r²SCAN against r²SCAN+rVV10": {"on_each_member's_sign": {"agree": 3, "disagree": 0}, "on_each_pair's_order": {"agree": 3, "disagree": 0}, "mean_difference": -0.233, "mean_absolute_difference_as_percent_of_the_mean_size": 0.2, "mean_absolute_difference_in_changes_between_members_as_percent_of_their_mean_size": 0.5}, "PBEsol against r²SCAN+rVV10": {"on_each_member's_sign": {"agree": 3, "disagree": 0}, "on_each_pair's_order": {"agree": 3, "disagree": 0}, "mean_difference": -1.23, "mean_absolute_difference_as_percent_of_the_mean_size": 1.0, "mean_absolute_difference_in_changes_between_members_as_percent_of_their_mean_size": 0.5}, "LDA against r²SCAN+rVV10": {"on_each_member's_sign": {"agree": 3, "disagree": 0}, "on_each_pair's_order": {"agree": 3, "disagree": 0}, "mean_difference": 0.733, "mean_absolute_difference_as_percent_of_the_mean_size": 0.6, "mean_absolute_difference_in_changes_between_members_as_percent_of_their_mean_size": 2.6}}}]}